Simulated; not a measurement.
{"formula": "MgRuGa", "space_group": "Amm2", "property": "orbital make-up of the electronic states", "method": {"name": "r²SCAN, with Löwdin's projections of the states", "program": "our DFT code", "known_error": "In our tests on 61 crystals, our DFT code and VASP agreed within 0.05 eV on a centre and 1 point on a share nine times in ten, but another choice of orbitals often changes a share by 10 to 60% of itself, and typically moves a centre by 0.1 eV, or by 0.3 for an early metal's d and 0.7 for a metal's p."}, "notes": ["Our DFT code projects the states on free atoms' orbitals, made orthogonal by Löwdin's method, and our own script averages over energy, so counts and shares are approximate.", "A shell's centre is the mean energy of the middle 80% of its filled states, over all its element's atoms, and its marks are the means around their 10% and 90% points. Its count includes its share of the bonds, so a formally empty shell has one too.", "Energies are from the Fermi level, and states are counted down to −12 eV, or −17 for Ga 4s and Ga 4p. A shell may have gaps between its marks, so its centre is a mean and needn't be a level. Weight in a distant band can pull a mark far out, and the centre too.", "Densities of states are of both spins, and are converged to about 5%, except beside narrow peaks and in dips. Those at the Fermi level are averaged over about 0.1 eV, so beside a steep edge they take in its tail.", "The rest of the states lies in shells that aren't named, such as most elements' outer s, or in no orbital, as between the atoms. Most metals' empty p shells aren't projected on, so their neighbours' counts and shares take in part of that weight."], "caution": "The crystal's structure or ground state is in some doubt; see the notes after the results.", "values": {"filled_shells": {"Ru 4d": {"electrons_per_atom": 7.8, "centre_eV": -2.05, "lower_mark_eV": -4.2, "upper_mark_eV": -0.7}, "Ga 4s": {"electrons_per_atom": 1.2, "centre_eV": -7.25, "lower_mark_eV": -9.2, "upper_mark_eV": -4.0}, "Ga 4p": {"electrons_per_atom": 2.5, "centre_eV": -3.55, "lower_mark_eV": -6.9, "upper_mark_eV": -1.2}}, "states_at_the_fermi_level_per_eV_per_atom": 0.4, "mean_states_per_eV_per_atom_in_ranges_from_the_fermi_level": {"−1.5 to 0 eV": 0.77, "−0.3 to 0 eV": 0.38, "0 to 0.3 eV": 0.37, "0 to 1.5 eV": 0.39}, "shares_at_the_fermi_level_percent": {"Ru 4d": 63, "Ga 4p": 23, "Ga 4s": 2, "the rest": 13}, "states_at_the_fermi_level_per_eV_per_atom_of_its_element": {"Ru 4d": 0.76, "Ga 4s": 0.02, "Ga 4p": 0.28}}, "structure": {"cell": {"a": 3.153, "b": 4.338, "c": 13.173}, "sites": [["Mg", "2a", 0, 0, 0], ["Mg", "2b", 0.5, 0, 0.1907], ["Ru", "2a", 0, 0, 0.3622], ["Ru", "2a", 0, 0, 0.6623], ["Ga", "2b", 0.5, 0, 0.514], ["Ga", "2b", 0.5, 0, 0.8192]], "relaxed_in": "r²SCAN", "starting_structure": "a calculated one from the Alexandria database"}, "ground_state": {"method": "r²SCAN", "program": "our DFT code", "energy_above_hull_meV_per_atom": 52, "magnetic_order": "none"}, "notes_on_the_results": {"notes": ["Within 1.5 eV of the Fermi level the density of states, per eV and atom and averaged over about 0.1 eV, is highest (1.21) at −1.35 eV. It stays above half of that from −2.12 to −0.53 eV, which reaches beyond those 1.5 eV. Within 1.5 eV of the Fermi level it is lowest (0.27) at +0.45 eV.", "The remaining notes are on the crystal's structure and ground state.", "Another structure of this formula, one from OQMD in space group Cmcm, lies 22 meV per atom below the crystal."]}, "run_times": {"this_property": ["Our DFT code, r²SCAN single point with density of states (6 atoms, 891 k-points, 5,376-point k-mesh for the density of states): 39 s on 16 vCPUs (Intel Xeon)."]}}